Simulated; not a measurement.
{"formula": "SrLa2RhO6", "space_group": "P2_1/c", "property": "relaxed structure and formation energy", "method": {"name": "r²SCAN", "program": "dft", "known_error": "On oxides and halides in our tests, it missed measured formation enthalpies by 0.07 eV per atom and volumes by 1% on average. Its competing phases and elements may have used any of our builds. Put on one zero, their energies agreed within 0.13 meV per atom in nine of ten, but about one magnetic run in fifty ended in another state."}, "notes": ["A learned potential took the relaxation's first steps, and DFT finished it. No distortion of lower symmetry was looked for, except any that an order of spins or orbitals brings, so the crystal may be unstable against one.", "The hull is built from a list of measured and predicted phases of these elements, in the same method. Most of those were relaxed by a learned potential and then loosely by DFT, which in a few left the potential's cell as it was.", "In our tests the cohesive energies of 22 transition metals missed by 0.4 eV per atom on average, and a compound carries its elements' errors in proportion.", "A label such as O1 counts that element's sites, in the structure's order.", "The formation energy is relative to fcc Sr (ferromagnetic in r²SCAN, unlike the real metal; the moments lower that metal by about 8 meV per Sr atom), double hcp La, fcc Rh and O₂ molecules.", "Our list of phases has no other structure of this formula, so none was compared.", "The calculation leaves out spin–orbit coupling, which is strong on Rh, and can change or remove the moments, and with them the order and any gap.", "r²SCAN can choose the wrong magnetic order, or give one to a crystal that really has none."], "caution": "Some of these results are doubtful; see the notes after them.", "structure": {"cell": {"a": 5.722, "b": 6.114, "c": 9.998, "beta": 124.02}, "sites": [["Sr", "2a", 0, 0, 0], ["La", "4e", 0.2681, 0.0587, 0.7464], ["Rh", "2d", 0.5, 0, 0.5], ["O", "4e", 0.154, 0.0631, 0.2808], ["O", "4e", 0.2718, 0.6755, 0.0536], ["O", "4e", 0.4111, 0.2208, 0.0805]], "relaxed_in": "r²SCAN", "before_relaxation": {"source": "a calculated one from the Alexandria database", "space_group": "P2_1/c", "cell": {"a": 5.742, "b": 6.158, "c": 10.161, "beta": 124.18}, "sites": [["Sr", "2a", 0, 0, 0], ["La", "4e", 0.2585, 0.056, 0.7407], ["Rh", "2d", 0.5, 0, 0.5], ["O", "4e", 0.1488, 0.0718, 0.2772], ["O", "4e", 0.2571, 0.6696, 0.0496], ["O", "4e", 0.419, 0.2233, 0.083]]}}, "values": {"formation_energy_eV_per_atom": -2.711, "energy_above_hull_meV_per_atom": 68, "cohesive_energy_eV_per_atom": 5.93, "band_gap_eV": 0.25, "gap_is_direct": false, "least_direct_gap_eV": 0.32, "density_g_per_cm3": 6.46, "volume_Å3_per_atom": 14.5, "magnetic_order": "ferromagnetic", "kind_of_order_is_decided_in_this_method": true, "net_moment_μB_per_formula_unit": 1.0, "dimensions_of_bonding": 3, "is_polar": false, "nearest_neighbours_Å": {"Rh–O": 1.98, "La–O": 2.39, "Sr–O": 2.39}, "neighbours": {"Sr": "6 O (2 at 2.39, 2 at 2.43 and 2 at 2.46 Å) [SrO₆ octahedron, angles 83 to 97°]", "La": "8 O at 2.39 to 3.12 Å [1 more O at 3.55 Å]", "Rh": "6 O (2 at 1.98, 2 at 2.00 and 2 at 2.07 Å) [RhO₆ octahedron]", "O1": "1 Rh at 2.00 Å, 2 La at 2.39 and 2.48 Å and 1 Sr at 2.46 Å", "O2": "1 Rh at 1.98 Å, 1 Sr at 2.39 Å and 3 La (1 at 2.41, 1 at 2.77 and 1 at 2.95 Å)", "O3": "1 Rh at 2.07 Å, 3 La (1 at 2.39, 1 at 2.60 and 1 at 3.12 Å) and 1 Sr at 2.43 Å"}, "shortest_distances_of_other_pairs_Å": {"Sr–La": 3.39, "La–Rh": 3.41}, "lowest_mixture_of_other_formulas": [{"formula": "Sr2RhO4", "space_group": "I4_1/acd", "share_of_atoms": 0.35, "formation_energy_eV_per_atom": -2.217, "structure_is_from": "the Materials Project"}, {"formula": "La5Rh2O12", "space_group": "C2/m", "share_of_atoms": 0.317, "formation_energy_eV_per_atom": -2.791, "structure_is_from": "Alexandria"}, {"formula": "La2O3", "space_group": "P-3m1", "share_of_atoms": 0.25, "formation_energy_eV_per_atom": -3.683, "structure_is_from": "the Materials Project"}, {"formula": "LaRhO3", "space_group": "Pnma", "share_of_atoms": 0.083, "formation_energy_eV_per_atom": -2.389, "structure_is_from": "the Materials Project"}], "energy_above_that_mixture_meV_per_atom": 68}, "notes_on_the_results": {"notes": ["Through its 6 O, Sr shares faces with 2 La, edges with 4 La, and corners with 2 La and 6 Rh. Through its 8 O, La shares faces with 1 Sr and 1 Rh, edges with 2 Sr, 4 La and 2 Rh, and corners with 1 Sr, 6 La and 1 Rh. Through its 6 O, Rh shares faces with 2 La, edges with 4 La, and corners with 6 Sr and 2 La.", "The band gap is indirect, from the zone-boundary point k = (0.5, 0, 0) to Γ. Both edges of the gap belong to the minority spin. The least direct gap within one spin lies at the zone-boundary point k = (0.5, 0, 0). Here k is in the reciprocal axes of the conventional cell.", "Without a U, the gap in r²SCAN of a compound with moments on an open d shell can be several times too narrow."]}, "run_times": {"relaxation_and_ground_state": ["The learned potential PET-MAD, first guess at the structure, which DFT may not use (20 atoms): 16 s on 4 vCPUs (AMD EPYC).", "r²SCAN single point, 2 runs (20 atoms): 15 s (72 k-points, light settings) and 22 s (36 k-points, spin-polarised) on 4 vCPUs (AMD EPYC).", "r²SCAN single point, 17 runs (spin-polarised): from 12 s (20 atoms, 72 k-points, light settings) to 71 s (40 atoms, 72 k-points) on 16 vCPUs (AMD EPYC), summing to 7.5 min.", "r²SCAN relaxation (20 atoms, 72 k-points, spin-polarised, 12 steps): 51 s on 16 vCPUs (AMD EPYC).", "r²SCAN single point with band energies, 3 runs (20 atoms, 144 k-points, spin-polarised): from 25 s (bands at 21 k-points) to 73 s (bands at 161 k-points) on 16 vCPUs (AMD EPYC), summing to 2.1 min.", "Together these used 2.8 vCPU-hours."]}}